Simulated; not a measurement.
{"formula": "C10H10N4O2", "space_group": "C2/c", "property": "relaxed structure and formation energy", "method": {"name": "r²SCAN+rVV10", "program": "dft", "known_error": "On molecular and organic crystals with hydrogen in our tests, none with a Hubbard U, it put 14 formation energies 0.1 eV per atom below their measured enthalpies, and made volumes 5% too small, on average. Its competing phases and elements may have used any of our builds. Put on one zero, their energies agreed within 0.13 meV per atom in nine of ten, but about one magnetic run in fifty ended in another state."}, "notes": ["The hull is built from a list of measured and predicted phases of these elements, in the same method. Most of those were relaxed by a learned potential and then loosely by DFT, which in a few left the potential's cell as it was.", "The formation energy leaves out zero-point energy, which matters with so much hydrogen.", "The cohesive energy is relative to free atoms, and not to free molecules.", "An organic compound can lie far above the hull and still keep, since its bonds change only over high barriers.", "The groups are judged by their atoms' distances, and leave out bonds to metals.", "A label such as C1 counts that element's sites, in the structure's order.", "The formation energy is relative to graphite, H₂ molecules, O₂ molecules and N₂ molecules.", "Our list of phases has no other structure of this formula, so none was compared.", "In a crystal of molecules, the gap in r²SCAN+rVV10 was typically 35 to 45% narrower than by G₀W₀ in our tests."], "caution": "Some of these results are doubtful; see the notes after them.", "structure": {"cell": {"a": 11.029, "b": 9.47, "c": 9.722, "beta": 115.36}, "sites": [["C", "8f", 0.0245, 0.2466, 0.4482], ["C", "8f", 0.0568, 0.0237, 0.3249], ["C", "8f", 0.0849, 0.3242, 0.5958], ["C", "8f", 0.2004, 0.0625, 0.5661], ["C", "8f", 0.2239, 0.065, 0.0182], ["H", "8f", 0.0286, 0.4207, 0.5865], ["H", "8f", 0.0819, 0.2565, 0.6857], ["H", "8f", 0.1903, 0.3492, 0.6285], ["H", "8f", 0.2014, 0.3572, 0.919], ["H", "8f", 0.2478, 0.1157, 0.674], ["O", "8f", 0.0767, 0.2802, 0.161], ["N", "8f", 0.0928, 0.1209, 0.443], ["N", "8f", 0.1344, 0.0885, 0.8697]], "relaxed_in": "r²SCAN+rVV10", "before_relaxation": {"source": "a measured one from the Crystallography Open Database", "space_group": "C2/c", "cell": {"a": 11.987, "b": 9.718, "c": 10.218, "beta": 119.89}, "sites": [["C", "8f", 0.0187, 0.227, 0.4372], ["C", "8f", 0.0572, 0.0133, 0.3256], ["C", "8f", 0.0777, 0.3111, 0.5765], ["C", "8f", 0.2, 0.0569, 0.5648], ["C", "8f", 0.2278, 0.0609, 0.0197], ["H", "8f", 0.0212, 0.3867, 0.5619], ["H", "8f", 0.0913, 0.2587, 0.6629], ["H", "8f", 0.1586, 0.3457, 0.5928], ["H", "8f", 0.1975, 0.3846, 0.9178], ["H", "8f", 0.2428, 0.0985, 0.6631], ["O", "8f", 0.0812, 0.2518, 0.1744], ["N", "8f", 0.0888, 0.1072, 0.4411], ["N", "8f", 0.1389, 0.0887, 0.8708]]}}, "values": {"formation_energy_eV_per_atom": -0.157, "energy_above_hull_meV_per_atom": 230, "cohesive_energy_eV_per_atom": 4.98, "band_gap_eV": 2.92, "gap_is_direct": false, "least_direct_gap_eV": 2.95, "density_g_per_cm3": 1.58, "volume_Å3_per_atom": 8.82, "magnetic_order": "none", "covalent_groups_of_non_metals_per_formula_unit": {"C10H10N4O2": 1}, "dimensions_of_bonding": 0, "is_polar": false, "nearest_neighbours_Å": {"C–H": 1.08, "C–O": 1.21, "C–N": 1.32}, "neighbours": {"C1": "1 O at 1.21 Å, 1 N at 1.42 Å and 1 C at 1.49 Å", "C2": "2 N at 1.32 and 1.39 Å and 1 C at 1.46 Å", "C3": "3 H (2 at 1.09 and 1 at 1.10 Å) and 1 C at 1.49 Å", "C4 and C5": "1 H at 1.08 Å, 1 C at 1.36 Å and 1 N at 1.37 to 1.39 Å (C–C–N 106 to 110°)", "H1, H2, H3, H4 and H5": "1 C at 1.08 to 1.10 Å", "O": "1 C at 1.21 Å", "N1": "3 C (2 at 1.39 and 1 at 1.42 Å)", "N2": "2 C at 1.32 and 1.37 Å (107° apart)"}, "lowest_mixture_of_other_formulas": [{"formula": "NH4CH2O2N", "space_group": "Ibam", "share_of_atoms": 0.423, "formation_energy_eV_per_atom": -0.731, "structure_is_from": "the Materials Project"}, {"formula": "C", "share_of_atoms": 0.327}, {"formula": "NH3", "space_group": "P2_13", "share_of_atoms": 0.154, "formation_energy_eV_per_atom": -0.365, "structure_is_from": "the Materials Project"}, {"formula": "C3H6N6", "space_group": "P2_1/c", "share_of_atoms": 0.096, "formation_energy_eV_per_atom": -0.23}], "energy_above_that_mixture_meV_per_atom": 230}, "measured": ["Measured at an unlisted temperature: a = 11.987 Å, b = 9.718 Å, c = 10.218 Å and β = 119.89° (Secondo et al., Acta Crystallographica C, 1996; COD 2005622). The relaxed volume is 11.1% smaller. In the measured cell, the relaxed fractional coordinates put the farthest atom 0.40 Å from its measured place."], "notes_on_the_results": {"notes": ["DFT reaches this structure both by itself and after a learned potential has taken the relaxation's first steps. No distortion of lower symmetry was looked for, except any that an order of spins or orbitals brings, so the crystal may be unstable against one.", "Its volume ends 11% smaller and its cell's a ends 8% shorter than in the measured structure from which it began. The calculation leaves out thermal and zero-point expansion.", "The strongest bonds, judged by their lengths, form separate C₁₀H₁₀O₂N₄ groups, and the shortest contact between those is H–H at 2.14 Å. Between atoms other than H it is C–O at 3.12 Å.", "No moments survive from a start with parallel spins.", "The band gap is indirect, from a point near k = (0.29, 0, −0.27) to a point near k = (0.57, 0, 0.24). The least direct gap lies at a point near k = (0, 0.57, 0). Here k is in the reciprocal axes of the conventional cell."]}, "run_times": {"relaxation_and_ground_state": ["The learned potential PET-MAD, first guess at the structure, which DFT may not use (52 atoms): 18 s on 4 vCPUs (Intel Xeon).", "r²SCAN+rVV10 single point, 2 runs (52 atoms, 18 k-points, spin-polarised): 10 s each on 16 vCPUs (AMD EPYC).", "r²SCAN+rVV10 relaxation, 5 runs (52 atoms): from 9 s (30 k-points, 2 steps) to 28 s (18 k-points, 17 steps) on 16 vCPUs (AMD EPYC), summing to 89 s.", "r²SCAN+rVV10 single point with band energies, 2 runs (52 atoms, 30 k-points): 18 s (bands at 60 k-points) and 20 s (bands at 80 k-points) on 16 vCPUs (AMD EPYC).", "Together these used 40 vCPU-minutes."]}}